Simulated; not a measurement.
{"formula": "ZrIrZn", "space_group": "Cmcm", "property": "orbital make-up of the electronic states", "method": {"name": "r²SCAN, with Löwdin's projections of the states", "program": "our DFT code", "known_error": "In our tests on 61 crystals, our DFT code and VASP agreed within 0.05 eV on a centre and 1 point on a share nine times in ten, but another choice of orbitals often changes a share by 10 to 60% of itself, and typically moves a centre by 0.1 eV, or by 0.3 for an early metal's d and 0.7 for a metal's p."}, "notes": ["Our DFT code projects the states on free atoms' orbitals, made orthogonal by Löwdin's method, and our own script averages over energy, so counts and shares are approximate.", "A shell's centre is the mean energy of the middle 80% of its filled states, over all its element's atoms, and its marks are the means around their 10% and 90% points. Its count includes its share of the bonds, so a formally empty shell has one too.", "In our tests against measurement (in arXiv:1505.05245 and arXiv:2007.11150), r²SCAN put the d states of Zn and Cd 1.6 to 3.2 eV too high.", "Energies are from the Fermi level, and states are counted down to −12 eV, or −17 for Zr 4d and Zn 3d. A shell may have gaps between its marks, so its centre is a mean and needn't be a level. Weight in a distant band can pull a mark far out, and the centre too.", "Densities of states are of both spins, and are converged to about 5%, except beside narrow peaks and in dips. Those at the Fermi level are averaged over about 0.1 eV, so beside a steep edge they take in its tail.", "The rest of the states lies in shells that aren't named, such as most elements' outer s, or in no orbital, as between the atoms. Most metals' empty p shells aren't projected on, so their neighbours' counts and shares take in part of that weight.", "These states are calculated without spin–orbit coupling, which would split Ir 5d."], "structure": {"cell": {"a": 4.204, "b": 9.321, "c": 5.219}, "sites": [["Zr", "4c", 0, 0.2857, 0.25], ["Ir", "4c", 0, 0.6003, 0.25], ["Zn", "4a", 0, 0, 0]], "relaxed_in": "r²SCAN", "starting_structure": "a calculated one from the Alexandria database"}, "values": {"filled_shells": {"Zr 4d": {"electrons_per_atom": 3.1, "centre_eV": -2.6, "lower_mark_eV": -5.4, "upper_mark_eV": -0.5}, "Ir 5d": {"electrons_per_atom": 8.1, "centre_eV": -3.03, "lower_mark_eV": -4.8, "upper_mark_eV": -1.7}, "Zn 3d": {"electrons_per_atom": 9.9, "centre_eV": -7.53, "lower_mark_eV": -7.9, "upper_mark_eV": -7.0}}, "states_at_the_fermi_level_per_eV_per_atom": 0.37, "mean_states_per_eV_per_atom_in_ranges_from_the_fermi_level": {"−1.5 to 0 eV": 0.47, "−0.3 to 0 eV": 0.38, "0 to 0.3 eV": 0.39, "0 to 1.5 eV": 0.48}, "shares_at_the_fermi_level_percent": {"Zr 4d": 44, "Ir 5d": 18, "Zn 3d": 1, "the rest": 37}, "states_at_the_fermi_level_per_eV_per_atom_of_its_element": {"Zr 4d": 0.49, "Ir 5d": 0.2, "Zn 3d": 0.009}}, "ground_state": {"method": "r²SCAN", "program": "our DFT code", "energy_above_hull_meV_per_atom": 0, "magnetic_order": "none"}, "notes_on_the_results": {"notes": ["Within 1.5 eV of the Fermi level the density of states, per eV and atom and averaged over about 0.1 eV, is highest (0.66) at −1.20 eV. Within 1.5 eV of the Fermi level it is lowest (0.37) at the Fermi level."]}, "run_times": {"this_property": ["Our DFT code, r²SCAN single point with density of states (6 atoms, 567 k-points, 3,757-point k-mesh for the density of states): 17 s on 16 vCPUs (AMD EPYC)."]}}